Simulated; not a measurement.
{"formula": "VFe3Co2", "space_group": "C2/m", "property": "Bader charges", "method": {"name": "r²SCAN, with Bader's analysis of the density", "program": "our DFT code", "known_error": "In our tests on over 100 crystals, our DFT code's and VASP's mean charges of an element differed by 0.01 e in the median, and by about 0.3 e at most, in perchlorates, where our DFT code's match a calculation with all the electrons."}, "notes": ["Sites are numbered by element in the order of the structure's list, and are given only where an element's atoms differ by 0.05 e or more.", "A Bader charge is not an oxidation state: in a salt it's usually smaller, and in an alloy it also counts how the atoms share the space.", "Our own script averages the atoms' charges, and gives any maximum of the density on a bond between two like atoms of a non-metal or metalloid to those atoms.", "Electrons between the atoms, as in an electride, count as an atom's unless the density has a maximum there.", "The remaining notes are on the crystal's structure and ground state.", "r²SCAN puts the magnetic metals Cr, Fe and Co too low in energy beside many of their compounds, so one that has been made can seem unstable, most of all where that element is among its competing phases.", "r²SCAN can give a metal moments that are too large, or that the real one lacks, and can choose the wrong order."], "structure": {"cell": {"a": 14.559, "b": 2.876, "c": 8.048, "beta": 123.73}, "sites": [["V", "4i", 0.0849, 0, 0.4551], ["Fe", "4i", 0.0836, 0, 0.9555], ["Fe", "4i", 0.2494, 0, 0.8714], ["Fe", "4i", 0.4164, 0, 0.7935], ["Co", "4i", 0.2491, 0, 0.3732], ["Co", "4i", 0.4161, 0, 0.2923]], "relaxed_in": "r²SCAN", "starting_structure": "a calculated one from the Alexandria database"}, "values": {"mean_charges_e": {"V": 0.94, "Fe": 0.01, "Co": -0.48}, "charges_of_unlike_sites_e": {"Fe1": 0.05, "Fe2": 0.11, "Fe3": -0.15, "Co1": -0.38, "Co2": -0.57}, "mean_basin_volumes_Å3": {"V": 9.8, "Fe": 11.6, "Co": 12.6}}, "ground_state": {"method": "r²SCAN", "program": "our DFT code", "energy_above_hull_meV_per_atom": 85, "magnetic_order": "ferrimagnetic"}, "run_times": {"this_property": ["Our DFT code, r²SCAN single point with Bader charges (12 atoms, 648 k-points, spin-polarised): 2.0 min on 16 vCPUs (Intel Xeon)."]}}